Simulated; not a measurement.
{"formula": "Ag2HgSiTe2Se2", "space_group": "Fmm2", "property": "surface energy and band edges", "of": {"face": "(1 1 3)", "terminations": ["Ag, with Se at 0.43 Å beneath it as cut", "Te, with Si at 0.61 Å beneath it as cut"]}, "method": {"name": "r²SCAN+rVV10 on a slab", "program": "dft"}, "notes": ["The cut breaks 4.5 Ag–Te (2.76 Å), 1.5 Ag–Se (2.61 Å), 1.5 Hg–Se (2.85 Å) and 1.5 Si–Te (2.53 Å) bonds per nm², for the two new faces together.", "The slab's two sides differ, so its energy and stress are their means, and any pair of numbers is in the order of the terminations.", "The slab is bare and stoichiometric. A learned potential (PET-OMat) chose its cut and starting positions, from which r²SCAN+rVV10 relaxed it, with its middle held.", "The values leave out spin–orbit coupling.", "The remaining notes are on the crystal's structure and ground state.", "r²SCAN+rVV10 puts Cu's and Ag's filled d levels too high, so such a compound's gap is typically 0.6 to 1.1 eV too narrow, and can close."], "caution": "Some of these results are doubtful; see the notes after them.", "values": {"mean_surface_energy_J_per_m2": null, "ionisation_energy_eV": null, "electron_affinity_eV": null}, "structure": {"cell": {"a": 8.542, "b": 8.739, "c": 12.099}, "sites": [["Ag", "8b", 0.25, 0.25, 0], ["Hg", "4a", 0, 0, 0.2464], ["Si", "4a", 0, 0, 0.7229], ["Te", "8c", 0, 0.2215, 0.8571], ["Se", "8d", 0.2218, 0, 0.617]], "relaxed_in": "r²SCAN+rVV10", "starting_structure": "a calculated one from the Open Quantum Materials Database", "slab": {"atoms": 48, "thickness_A": 20.2, "surface_cell": {"a": 6.11, "b": 11.34, "gamma": 104.5}}}, "ground_state": {"method": "r²SCAN+rVV10", "program": "dft", "energy_above_hull_meV_per_atom": 77, "magnetic_order": "none"}, "notes_on_the_results": {"notes": ["More than 3.5 Å below the face, neighbouring atoms move 0.6 Å against each other as the slab relaxes, so it may no longer be a piece of this crystal. So its figures are unreliable, and none is given as a value."], "on_the_method": {"known_error": "None applies, since it gives no value."}}, "run_times": {"this_property": ["The learned potential PET-OMat, first guess at the structure, which DFT may not use (8 atoms): 10 s on 4 vCPUs (AMD EPYC).", "The learned potential PET-OMat, screening and relaxations of candidate slabs, 4 runs (at most 128 atoms): from 74 s (1 face) to 5.7 min (13 faces) on 16 vCPUs, summing to 10 min.", "r²SCAN+rVV10 single point, 25 runs: from 22 s (16 atoms, 90 k-points) to 6.5 min (96 atoms, 25 k-points, cell with vacuum) on 16 vCPUs (AMD EPYC), summing to 45 min.", "r²SCAN+rVV10 single point, 5 runs: from 30 s (8 atoms, 150 k-points) to 72 s (16 atoms, 80 k-points) on 4 vCPUs (AMD EPYC), summing to 3.8 min.", "r²SCAN+rVV10 relaxation in a fixed cell, 5 runs (cell with vacuum): from 39 s (24 atoms, 9 k-points, 7 steps) to 2.2 min (48 atoms, 8 k-points, 7 steps) on 16 vCPUs (AMD EPYC), summing to 6.7 min.", "r²SCAN+rVV10 single point with band energies, 2 runs (cell with vacuum): 82 s (40 atoms, 16 k-points, bands at 16 k-points) and 2.5 min (48 atoms, 15 k-points, bands at 17 k-points) on 16 vCPUs (AMD EPYC).", "r²SCAN+rVV10 single point with band energies (8 atoms, 75 k-points, bands at 1 k-point): 14 s on 4 vCPUs (AMD EPYC).", "HSE06 single point with band energies, 2 runs (8 atoms, 75 k-points): 40 s (bands at 4 k-points) and 41 s (bands at 3 k-points) on 16 vCPUs (AMD EPYC).", "HSE06 single point (8 atoms, 75 k-points): 89 s on 16 vCPUs (AMD EPYC).", "HSE06 single point (24 atoms, 6 k-points, cell with vacuum): 91 s on 16 vCPUs (AMD EPYC).", "Together these used 19 vCPU-hours.", "These runs were for 6 cuts of its faces together."]}}